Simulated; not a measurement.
{"material": "RuO₂ on BP(001)", "family": "semiconductors under one contact", "design": {"semiconductor": "BP", "face": "(001)", "contact": "RuO2"}, "name": "RuO₂ on BP(001)", "semiconductor": "BP", "semiconductor_face": "(001)", "contact": "RuO2", "contact_structure": "rutile type", "contact_space_group": "P4_2/mnm", "spin": "none, so any magnetic order is left out", "terminating_element": null, "segregated_element": null, "method": "Periodic cells of alternating semiconductor and contact, each with two interfaces and its own orientation of the contact, which takes the strain. The learned potential PET-MAD chose each cell's endings and arrangement. Our DFT code then relaxed all but the semiconductor's middle in r²SCAN (PAW, 480 eV). A barrier joins r²SCAN's Fermi level to the bulk's HSE06 band edges through the electrostatic potential in that middle, with spin–orbit coupling in the valence edge. It and the interface energy are means of the cell's two interfaces. The interface energy is against the bulk semiconductor and the strained contact, whose strain energy is the learned potential's, at the chemical potentials given, which are in the middle of any range that is left free, and against the pure element for any added atoms. That with no reservoir has each cell at the potentials that favour it least, of those that the two crystals allow. A relaxation has settled once its forces are under 0.12 eV/Å and the next step promises under 0.03 eV, or once they are under 0.35 eV/Å and two steps have gained under 0.03 eV.", "check_against_measurements": {"summary": "The calculated electron barriers were compared with 84 published values, for cleanly laid metals and a few silicides on 16 semiconductors, and their difference between two semiconductors under one contact was 0.42 eV off (root mean square), or 0.38 eV without two partly finished cases. Diamond, SiC, GaN and ZnO were then set aside, as their barriers had been 0.6 to 1.2 eV off in separate checks of changing the contact, and on the other eleven it was 0.30 eV off, against 0.58 eV for predicting none, with barriers that were 0.16 eV too low on average, and nearly 0.4 eV on ZnS, ZnTe and CdTe. The difference between two contacts on one III–V crystal was worse than predicting none, and so was that between two nitrides or other such compounds on Si or Ge. On Ge, counting a later comparison, six of the seven contacts that were calculated under 0.35 eV measure 0.49 to 0.60. The ordered alloys, InAs, GaSb, AlSb, AlP, BP, BAs, BeTe, CdSe, the polar faces of CdS, compound contacts on any of these but Si and Ge, hole barriers, interface energies and the effect of changing the face are unchecked.", "properties": {"electron barrier": {"bar": "missed, with an error in a change of 0.42 eV, against a bar of 0.40 and 1.50 for predicting no change, once two partly finished cases are counted", "least_change_taken_as_resolved": "0.45 eV"}}, "failed": {"a barrier's change between two contacts on one III–V crystal": "an error in a change of 0.22 eV, against a bar of 0.40 and 0.17 for predicting no change", "a barrier's change between two nitrides or other such compounds on Si or Ge": "an error in a change of 0.36 eV, against a bar of 0.40 and 0.26 for predicting no change"}}, "notes": ["every interface is clean and at 0 K; the search lets the outer 3 to 4 Å of each crystal mix, which for a reactive metal can take up most or all of the contact, as that may be only 11 Å thick", "the search is short and can miss the lowest arrangement, and the barriers have no image lowering or band bending", "the k-mesh is shifted to leave out the zone's centre, so states at a band's very edge aren't sampled; a negative barrier means that the Fermi level lies in the band, and its size is rough", "VASP supplied the band edges' small steps from the k-mesh to the true extrema, and the spin–orbit shift"], "caution": "Some of these results are doubtful; see the notes after them.", "electron_barrier_eV": 1.38, "hole_barrier_eV": 0.57, "hse06_band_gap_eV": 1.95, "interface_energy_J_per_m2": -1.61, "interface_energy_with_no_reservoir_J_per_m2": -0.37, "values_are": "means over the cells", "cells_without_a_result": 0, "barrier_standard_error_eV": 0.19, "barrier_standard_error_is": "from these cells' scatter", "chemical_potentials_against_the_elements_eV": {"B": -0.48, "P": -0.48, "Ru": -1.77, "O": -0.89}, "cells": [{"contact_face": "(001)", "contact_strains_percent": [1.2, 1.2], "area_angstrom2": 41.1, "formula": "B39O40P36Ru18", "electron_barrier_eV": 1.57, "hole_barrier_eV": 0.38, "interface_energy_J_per_m2": -1.56, "rough_electron_barriers_at_the_semiconductors_upper_and_lower_faces_from_the_field_in_its_middle_eV": [1.29, 1.85], "k_mesh": [4, 4, 1], "largest_force_eV_per_angstrom": 0.154, "relaxation_settled": true, "thickest_mixed_layer_angstrom": 1.4, "contact_atoms": 58, "contact_atoms_over_3.6_angstrom_from_the_semiconductors": 28, "structure_from_the_learned_potential": {"lattice_angstrom": [[6.409, 0.0, 0.0], [0.0, 6.409, 0.0], [1.881, 2.007, 36.183]], "species": ["O", "O", "Ru", "Ru", "O", "O", "Ru", "Ru", "O", "O", "O", "O", "B", "O", "O", "O", "O", "Ru", "Ru", "B", "B", "P", "P", "P", "P", "B", "B", "B", "B", "P", "P", "P", "P", "B", "B", "B", "B", "P", "P", "P", "P", "B", "B", "B", "B", "P", "P", "P", "P", "B", "B", "B", "B", "P", "P", "P", "P", "B", "B", "B", "B", "P", "P", "P", "P", "B", "B", "B", "B", "P", "P", "P", "P", "B", "B", "B", "B", "P", "P", "P", "P", "B", "B", "B", "B", "P", "P", "P", "P", "B", "B", "O", "O", "Ru", "O", "O", "B", "B", "O", "O", "O", "Ru", "O", "O", "O", "O", "Ru", "O", "Ru", "Ru", "Ru", "O", "O", "O", "O", "O", "O", "Ru", "Ru", "O", "O", "Ru", "Ru", "O", "O", "O", "O", "O", "O", "Ru", "Ru", "O", "O"], "cartesian_positions_angstrom": [[5.205, 6.309, -13.063], [4.406, 3.299, -13.076], [3.265, 6.384, -13.018], [6.35, 3.232, -13.028], [1.914, 3.21, -13.032], [1.291, 6.404, -13.019], [3.162, 3.346, -11.58], [0.042, 6.268, -11.57], [0.039, 4.399, -11.432], [3.171, 5.214, -11.429], [3.566, 1.312, -11.389], [6.043, 1.89, -11.393], [4.806, 1.603, -10.71], [4.462, 2.898, -9.912], [5.155, 0.311, -9.905], [1.128, 0.036, -9.888], [2.079, 3.169, -9.891], [3.112, 6.347, -9.638], [0.095, 3.268, -9.64], [3.195, 3.076, -9.007], [0.014, 0.131, -9.004], [6.404, 4.818, -7.998], [3.215, 4.799, -7.999], [3.17, 1.476, -7.896], [0.039, 1.733, -7.896], [1.604, 4.806, -6.84], [4.808, 4.807, -6.834], [4.808, 1.603, -6.798], [1.604, 1.603, -6.75], [1.599, -0.015, -5.666], [1.607, 3.22, -5.665], [4.822, -0.007, -5.678], [4.793, 3.213, -5.677], [3.203, 3.214, -4.528], [3.211, -0.003, -4.54], [6.404, 3.208, -4.54], [6.412, -0.009, -4.529], [3.205, 4.807, -3.399], [3.205, 1.602, -3.399], [6.409, 4.807, -3.399], [6.409, 1.602, -3.399], [4.807, 1.602, -2.266], [4.807, 4.807, -2.266], [1.602, 1.602, -2.266], [1.602, 4.807, -2.266], [4.807, 3.205, -1.133], [4.807, 0.0, -1.133], [1.602, 3.205, -1.133], [1.602, 0.0, -1.133], [0.0, 0.0, 0.0], [0.0, 3.205, 0.0], [3.205, 0.0, 0.0], [3.205, 3.205, 0.0], [0.0, 1.602, 1.133], [0.0, 4.807, 1.133], [3.205, 1.602, 1.133], [3.205, 4.807, 1.133], [1.602, 4.807, 2.266], [1.602, 1.602, 2.266], [4.807, 4.807, 2.266], [4.807, 1.602, 2.266], [1.602, 0.0, 3.399], [1.602, 3.205, 3.399], [4.807, 0.0, 3.399], [4.807, 3.205, 3.399], [3.197, 3.205, 4.528], [3.199, -0.002, 4.536], [0.008, 3.206, 4.534], [0.006, -0.001, 4.541], [3.2, 4.799, 5.67], [3.188, 1.608, 5.661], [0.002, 4.8, 5.68], [0.015, 1.608, 5.673], [4.799, 1.609, 6.743], [4.798, 4.789, 6.808], [1.608, 4.807, 6.822], [1.61, 1.611, 6.853], [4.797, 0.039, 7.861], [4.795, 3.148, 7.93], [1.614, 6.387, 7.978], [1.61, 3.241, 8.002], [6.355, 0.01, 9.022], [3.266, 0.015, 9.075], [6.398, 3.19, 9.1], [3.211, 3.194, 9.149], [5.944, 4.838, 10.088], [3.697, 4.844, 10.179], [6.381, 1.573, 10.21], [3.204, 1.578, 10.271], [1.559, 0.917, 11.17], [4.818, 1.729, 11.438], [1.575, 6.28, 11.988], [4.909, 2.998, 12.16], [4.857, 5.035, 12.195], [4.857, 0.674, 12.375], [1.763, 3.983, 12.58], [1.076, 5.173, 12.77], [1.775, 2.854, 13.364], [0.046, 5.293, 13.621], [2.937, 2.211, 13.81], [0.655, 2.16, 13.834], [5.007, 2.018, 13.903], [3.951, 5.112, 13.88], [5.071, 0.782, 15.403], [5.095, 3.248, 15.404], [1.871, 0.159, 15.597], [5.082, 5.219, 15.354], [1.835, 3.827, 15.647], [1.837, 1.981, 15.541], [1.882, 5.214, 16.89], [5.075, 2.006, 16.983], [6.312, 5.233, 16.94], [3.133, 1.995, 17.041], [3.876, 5.205, 16.903], [0.598, 1.968, 17.068], [5.07, 0.764, 18.526], [1.869, 3.98, 18.503], [5.084, 5.215, 18.488], [1.879, 2.004, 18.549], [5.094, 3.254, 18.522], [1.893, 0.03, 18.508], [1.87, 5.208, 20.047], [5.096, 2.013, 20.072], [6.309, 5.221, 20.048], [3.139, 2.031, 20.062], [3.826, 5.188, 20.033], [0.65, 1.997, 20.08], [5.046, 0.768, 21.611], [1.857, 3.971, 21.612], [5.048, 5.209, 21.577], [1.912, 2.011, 21.599], [5.107, 3.249, 21.621], [1.916, 0.039, 21.604]]}, "structure_relaxed_in_r2scan": {"lattice_angstrom": [[6.409, 0.0, 0.0], [0.0, 6.409, 0.0], [1.876, 1.997, 36.208]], "species": ["O", "O", "Ru", "Ru", "O", "O", "Ru", "Ru", "O", "O", "O", "O", "B", "O", "O", "O", "O", "Ru", "Ru", "B", "B", "P", "P", "P", "P", "B", "B", "B", "B", "P", "P", "P", "P", "B", "B", "B", "B", "P", "P", "P", "P", "B", "B", "B", "B", "P", "P", "P", "P", "B", "B", "B", "B", "P", "P", "P", "P", "B", "B", "B", "B", "P", "P", "P", "P", "B", "B", "B", "B", "P", "P", "P", "P", "B", "B", "B", "B", "P", "P", "P", "P", "B", "B", "B", "B", "P", "P", "P", "P", "B", "B", "O", "O", "Ru", "O", "O", "B", "B", "O", "O", "O", "Ru", "O", "O", "O", "O", "Ru", "O", "Ru", "Ru", "Ru", "O", "O", "O", "O", "O", "O", "Ru", "Ru", "O", "O", "Ru", "Ru", "O", "O", "O", "O", "O", "O", "Ru", "Ru", "O", "O"], "cartesian_positions_angstrom": [[5.231, 6.312, -13.09], [4.382, 3.298, -13.1], [3.31, 6.397, -13.036], [6.305, 3.215, -13.043], [1.875, 3.208, -13.038], [1.332, 6.407, -13.029], [3.125, 3.362, -11.577], [0.079, 6.25, -11.57], [0.005, 4.395, -11.467], [3.199, 5.216, -11.467], [3.577, 1.327, -11.412], [6.037, 1.876, -11.412], [4.807, 1.602, -10.72], [4.442, 2.906, -9.916], [5.171, 0.298, -9.913], [1.133, -0.006, -9.883], [2.072, 3.211, -9.887], [3.112, 6.342, -9.634], [0.093, 3.271, -9.637], [3.194, 3.081, -9.013], [0.011, 0.123, -9.009], [6.404, 4.809, -7.975], [3.209, 4.804, -7.975], [3.167, 1.488, -7.902], [0.038, 1.718, -7.902], [1.602, 4.806, -6.828], [4.807, 4.806, -6.826], [4.807, 1.603, -6.81], [1.602, 1.602, -6.758], [1.595, -0.011, -5.663], [1.609, 3.216, -5.662], [4.819, -0.003, -5.678], [4.795, 3.207, -5.677], [3.204, 3.213, -4.529], [3.209, -0.002, -4.539], [6.405, 3.207, -4.539], [6.41, -0.008, -4.53], [3.205, 4.807, -3.399], [3.205, 1.602, -3.399], [6.409, 4.807, -3.399], [6.409, 1.602, -3.399], [4.807, 1.602, -2.266], [4.807, 4.807, -2.266], [1.602, 1.602, -2.266], [1.602, 4.807, -2.266], [4.807, 3.205, -1.133], [4.807, 0.0, -1.133], [1.602, 3.205, -1.133], [1.602, 0.0, -1.133], [0.0, 0.0, 0.0], [0.0, 3.205, 0.0], [3.205, 0.0, 0.0], [3.205, 3.205, 0.0], [0.0, 1.602, 1.133], [0.0, 4.807, 1.133], [3.205, 1.602, 1.133], [3.205, 4.807, 1.133], [1.602, 4.807, 2.266], [1.602, 1.602, 2.266], [4.807, 4.807, 2.266], [4.807, 1.602, 2.266], [1.602, 0.0, 3.399], [1.602, 3.205, 3.399], [4.807, 0.0, 3.399], [4.807, 3.205, 3.399], [3.196, 3.209, 4.532], [3.199, -0.0, 4.538], [0.008, 3.209, 4.537], [0.006, 0.0, 4.543], [3.202, 4.804, 5.677], [3.187, 1.611, 5.661], [0.004, 4.804, 5.686], [0.016, 1.611, 5.673], [4.798, 1.613, 6.746], [4.801, 4.793, 6.819], [1.609, 4.814, 6.827], [1.61, 1.617, 6.853], [4.798, 0.044, 7.872], [4.8, 3.15, 7.939], [1.614, 6.398, 7.982], [1.614, 3.246, 8.003], [6.358, 0.017, 9.034], [3.262, 0.017, 9.086], [6.405, 3.193, 9.106], [3.214, 3.201, 9.153], [5.954, 4.842, 10.086], [3.701, 4.848, 10.174], [6.396, 1.58, 10.223], [3.203, 1.587, 10.285], [1.563, 0.914, 11.2], [4.828, 1.743, 11.424], [1.58, 6.253, 11.987], [4.915, 3.002, 12.192], [4.826, 5.041, 12.185], [4.876, 0.679, 12.367], [1.763, 3.951, 12.588], [1.079, 5.151, 12.784], [1.786, 2.806, 13.341], [0.044, 5.279, 13.62], [2.945, 2.17, 13.817], [0.668, 2.114, 13.832], [5.03, 1.99, 13.9], [3.972, 5.125, 13.901], [5.081, 0.772, 15.432], [5.105, 3.233, 15.413], [1.867, 0.162, 15.674], [5.071, 5.21, 15.388], [1.847, 3.785, 15.711], [1.849, 1.966, 15.54], [1.869, 5.188, 16.918], [5.09, 1.998, 16.996], [6.314, 5.208, 16.949], [3.156, 1.985, 17.05], [3.86, 5.189, 16.922], [0.596, 1.963, 17.081], [5.08, 0.736, 18.538], [1.862, 3.953, 18.52], [5.067, 5.206, 18.496], [1.896, 1.986, 18.554], [5.102, 3.262, 18.536], [1.883, 0.027, 18.521], [1.846, 5.194, 20.063], [5.115, 2.002, 20.081], [6.299, 5.214, 20.06], [3.173, 2.015, 20.063], [3.795, 5.183, 20.043], [0.652, 1.982, 20.082], [5.066, 0.753, 21.612], [1.85, 3.94, 21.612], [5.023, 5.21, 21.585], [1.936, 1.987, 21.602], [5.109, 3.258, 21.618], [1.894, 0.033, 21.607]]}}, {"contact_face": "(110)", "contact_strains_percent": [3.1, 1.2], "area_angstrom2": 41.1, "formula": "B41O38P36Ru16", "electron_barrier_eV": 1.18, "hole_barrier_eV": 0.76, "interface_energy_J_per_m2": -1.67, "rough_electron_barriers_at_the_semiconductors_upper_and_lower_faces_from_the_field_in_its_middle_eV": [1.06, 1.3], "k_mesh": [4, 4, 1], "largest_force_eV_per_angstrom": 0.049, "relaxation_settled": true, "thickest_mixed_layer_angstrom": 1.2, "contact_atoms": 54, "contact_atoms_over_3.6_angstrom_from_the_semiconductors": 31, "structure_from_the_learned_potential": {"lattice_angstrom": [[6.409, 0.0, 0.0], [0.0, 6.409, 0.0], [-1.459, -1.102, 35.517]], "species": ["O", "O", "Ru", "Ru", "O", "O", "O", "O", "Ru", "Ru", "O", "O", "O", "O", "B", "B", "O", "B", "B", "P", "P", "P", "P", "B", "B", "B", "B", "P", "P", "P", "P", "B", "B", "B", "B", "P", "P", "P", "P", "B", "B", "B", "B", "P", "P", "P", "P", "B", "B", "B", "B", "P", "P", "P", "P", "B", "B", "B", "B", "P", "P", "P", "P", "B", "B", "B", "B", "P", "P", "P", "P", "B", "B", "B", "B", "P", "P", "P", "P", "B", "B", "B", "B", "P", "P", "P", "P", "B", "O", "B", "B", "B", "O", "O", "B", "O", "O", "O", "O", "Ru", "Ru", "Ru", "Ru", "O", "O", "O", "O", "O", "O", "O", "O", "Ru", "Ru", "Ru", "Ru", "O", "O", "O", "O", "O", "O", "O", "O", "Ru", "Ru", "Ru", "Ru", "O", "O", "O", "O"], "cartesian_positions_angstrom": [[6.401, 6.376, -13.229], [3.217, 6.376, -13.229], [0.002, 3.176, -12.166], [3.208, 3.176, -12.167], [1.604, 4.414, -12.123], [4.809, 4.42, -12.108], [1.604, 1.93, -12.118], [4.81, 1.926, -12.105], [4.81, 6.378, -12.042], [1.605, 6.376, -12.034], [3.108, 6.368, -10.693], [0.107, 6.364, -10.688], [0.002, 3.179, -10.238], [3.207, 3.179, -10.238], [3.462, 6.391, -9.324], [6.16, 6.386, -9.322], [4.81, 0.081, -9.229], [0.041, 3.187, -8.97], [3.166, 3.188, -8.97], [3.168, 4.841, -7.959], [0.038, 4.839, -7.958], [3.153, 1.552, -7.94], [0.056, 1.55, -7.94], [4.807, 4.812, -6.837], [4.808, 1.59, -6.836], [1.603, 4.823, -6.8], [1.604, 1.599, -6.777], [1.603, 0.002, -5.647], [1.603, 3.212, -5.663], [4.808, -0.002, -5.678], [4.808, 3.2, -5.696], [3.211, 3.207, -4.539], [3.209, -0.002, -4.532], [6.405, 3.207, -4.539], [6.406, -0.002, -4.532], [3.205, 4.807, -3.399], [3.205, 1.602, -3.399], [6.409, 4.807, -3.399], [6.409, 1.602, -3.399], [4.807, 1.602, -2.266], [4.807, 4.807, -2.266], [1.602, 1.602, -2.266], [1.602, 4.807, -2.266], [4.807, 3.205, -1.133], [4.807, 0.0, -1.133], [1.602, 3.205, -1.133], [1.602, 0.0, -1.133], [0.0, 0.0, 0.0], [0.0, 3.205, 0.0], [3.205, 0.0, 0.0], [3.205, 3.205, 0.0], [0.0, 1.602, 1.133], [0.0, 4.807, 1.133], [3.205, 1.602, 1.133], [3.205, 4.807, 1.133], [1.602, 4.807, 2.266], [1.602, 1.602, 2.266], [4.807, 4.807, 2.266], [4.807, 1.602, 2.266], [1.602, 0.0, 3.399], [1.602, 3.205, 3.399], [4.807, 0.0, 3.399], [4.807, 3.205, 3.399], [3.206, 3.201, 4.538], [3.201, -0.007, 4.538], [0.002, 3.214, 4.528], [0.0, 0.002, 4.536], [3.204, 4.799, 5.68], [3.196, 1.594, 5.669], [0.002, 4.807, 5.675], [0.001, 1.617, 5.653], [4.814, 1.598, 6.778], [1.586, 1.618, 6.805], [4.812, 4.797, 6.817], [1.6, 4.807, 6.824], [1.609, 0.022, 7.929], [4.849, 0.015, 7.928], [4.772, 3.168, 7.931], [1.572, 3.203, 7.972], [3.233, 0.109, 9.008], [6.341, 3.11, 9.079], [3.185, 3.217, 9.121], [0.049, 6.386, 9.128], [3.254, 4.932, 10.076], [6.197, 4.694, 10.165], [3.236, 1.622, 10.279], [0.054, 1.555, 10.311], [1.846, 5.22, 11.281], [0.886, 4.267, 11.318], [4.72, 5.059, 11.341], [4.851, 1.361, 11.437], [1.688, 1.379, 11.563], [4.847, 6.404, 12.001], [1.711, 6.337, 12.022], [4.39, 3.858, 12.537], [4.826, 2.438, 12.573], [1.725, 2.182, 12.71], [3.471, 4.148, 13.548], [0.183, 4.33, 13.961], [5.019, 5.601, 14.075], [0.164, 2.348, 14.066], [1.704, 5.598, 14.098], [3.289, 2.144, 14.088], [3.337, 0.273, 14.23], [0.158, 0.393, 14.235], [4.926, 2.285, 15.22], [1.732, 2.269, 15.243], [4.961, 5.261, 15.958], [1.751, 5.267, 15.972], [0.14, 3.329, 17.203], [3.345, 3.331, 17.207], [0.147, 5.293, 17.173], [3.351, 5.297, 17.171], [4.946, 2.108, 17.16], [1.737, 2.109, 17.179], [0.139, 0.868, 17.135], [3.349, 0.869, 17.134], [4.952, 5.309, 18.375], [1.749, 5.309, 18.378], [4.951, 2.061, 19.087], [1.746, 2.059, 19.094], [0.145, 0.097, 20.321], [3.351, 0.098, 20.312], [0.144, 2.072, 20.278], [3.351, 2.072, 20.275], [4.951, 5.282, 20.324], [1.752, 5.282, 20.325], [0.146, 4.05, 20.308], [3.351, 4.049, 20.299], [4.95, 2.073, 21.461], [1.75, 2.072, 21.461]]}, "structure_relaxed_in_r2scan": {"lattice_angstrom": [[6.409, 0.0, 0.0], [0.0, 6.409, 0.0], [-1.465, -1.113, 35.488]], "species": ["O", "O", "Ru", "Ru", "O", "O", "O", "O", "Ru", "Ru", "O", "O", "O", "O", "B", "B", "O", "B", "B", "P", "P", "P", "P", "B", "B", "B", "B", "P", "P", "P", "P", "B", "B", "B", "B", "P", "P", "P", "P", "B", "B", "B", "B", "P", "P", "P", "P", "B", "B", "B", "B", "P", "P", "P", "P", "B", "B", "B", "B", "P", "P", "P", "P", "B", "B", "B", "B", "P", "P", "P", "P", "B", "B", "B", "B", "P", "P", "P", "P", "B", "B", "B", "B", "P", "P", "P", "P", "B", "O", "B", "B", "B", "O", "O", "B", "O", "O", "O", "O", "Ru", "Ru", "Ru", "Ru", "O", "O", "O", "O", "O", "O", "O", "O", "Ru", "Ru", "Ru", "Ru", "O", "O", "O", "O", "O", "O", "O", "O", "Ru", "Ru", "Ru", "Ru", "O", "O", "O", "O"], "cartesian_positions_angstrom": [[6.404, 6.383, -13.194], [3.212, 6.38, -13.194], [-0.0, 3.179, -12.17], [3.207, 3.178, -12.17], [1.604, 4.43, -12.108], [4.808, 4.43, -12.105], [1.603, 1.925, -12.108], [4.808, 1.926, -12.107], [4.808, 6.382, -12.004], [1.603, 6.382, -11.997], [3.115, 6.384, -10.677], [0.091, 6.382, -10.676], [-0.007, 3.185, -10.231], [3.216, 3.185, -10.231], [3.454, 6.399, -9.306], [6.16, 6.398, -9.306], [4.807, 0.033, -9.177], [0.038, 3.193, -8.96], [3.167, 3.194, -8.961], [3.157, 4.844, -7.955], [0.048, 4.845, -7.954], [3.151, 1.552, -7.946], [0.055, 1.551, -7.945], [4.807, 4.814, -6.842], [4.807, 1.589, -6.84], [1.603, 4.815, -6.784], [1.603, 1.594, -6.773], [1.603, -0.002, -5.646], [1.603, 3.206, -5.66], [4.807, -0.003, -5.684], [4.807, 3.203, -5.699], [3.21, 3.205, -4.54], [3.21, -0.001, -4.532], [6.405, 3.205, -4.54], [6.404, -0.001, -4.532], [3.205, 4.807, -3.399], [3.205, 1.602, -3.399], [6.409, 4.807, -3.399], [6.409, 1.602, -3.399], [4.807, 1.602, -2.266], [4.807, 4.807, -2.266], [1.602, 1.602, -2.266], [1.602, 4.807, -2.266], [4.807, 3.205, -1.133], [4.807, 0.0, -1.133], [1.602, 3.205, -1.133], [1.602, 0.0, -1.133], [0.0, 0.0, 0.0], [0.0, 3.205, 0.0], [3.205, 0.0, 0.0], [3.205, 3.205, 0.0], [0.0, 1.602, 1.133], [0.0, 4.807, 1.133], [3.205, 1.602, 1.133], [3.205, 4.807, 1.133], [1.602, 4.807, 2.266], [1.602, 1.602, 2.266], [4.807, 4.807, 2.266], [4.807, 1.602, 2.266], [1.602, 0.0, 3.399], [1.602, 3.205, 3.399], [4.807, 0.0, 3.399], [4.807, 3.205, 3.399], [3.206, 3.2, 4.542], [3.201, -0.008, 4.539], [0.002, 3.212, 4.53], [0.001, 0.001, 4.538], [3.206, 4.8, 5.685], [3.198, 1.592, 5.674], [0.006, 4.806, 5.679], [0.005, 1.616, 5.657], [4.818, 1.593, 6.782], [1.588, 1.616, 6.811], [4.815, 4.796, 6.82], [1.604, 4.806, 6.828], [1.612, 0.019, 7.938], [4.851, 0.011, 7.936], [4.779, 3.165, 7.935], [1.578, 3.203, 7.98], [3.239, 0.097, 9.012], [6.348, 3.122, 9.088], [3.193, 3.211, 9.118], [0.052, 6.375, 9.14], [3.272, 4.92, 10.084], [6.21, 4.691, 10.189], [3.238, 1.614, 10.284], [0.051, 1.558, 10.318], [1.86, 5.218, 11.28], [0.902, 4.26, 11.325], [4.734, 5.08, 11.355], [4.85, 1.366, 11.441], [1.698, 1.374, 11.577], [4.853, 6.415, 12.002], [1.711, 6.34, 12.008], [4.386, 3.867, 12.525], [4.823, 2.45, 12.557], [1.729, 2.178, 12.723], [3.461, 4.145, 13.536], [0.159, 4.335, 13.945], [5.006, 5.62, 14.099], [0.15, 2.352, 14.065], [1.706, 5.597, 14.13], [3.294, 2.151, 14.096], [3.32, 0.295, 14.242], [0.151, 0.416, 14.232], [4.927, 2.301, 15.238], [1.733, 2.279, 15.255], [4.952, 5.272, 15.981], [1.745, 5.278, 15.998], [0.132, 3.338, 17.204], [3.339, 3.341, 17.205], [0.136, 5.289, 17.193], [3.347, 5.294, 17.188], [4.939, 2.101, 17.159], [1.731, 2.105, 17.173], [0.132, 0.856, 17.139], [3.344, 0.857, 17.132], [4.946, 5.3, 18.398], [1.74, 5.301, 18.401], [4.945, 2.069, 19.067], [1.74, 2.065, 19.07], [0.138, 0.111, 20.335], [3.344, 0.111, 20.331], [0.137, 2.077, 20.269], [3.344, 2.078, 20.266], [4.945, 5.284, 20.354], [1.742, 5.284, 20.352], [0.139, 4.044, 20.322], [3.343, 4.043, 20.322], [4.944, 2.078, 21.457], [1.742, 2.075, 21.458]]}}], "notes_on_the_results": {"notes": ["at hole barriers under 0.37 eV the Fermi level is inside r²SCAN's own valence band, whose holes may hold the barrier up", "a negative interface energy may mean that the two crystals gain by reacting, or may come from where a free chemical potential was put in its range. The barrier is that of the arrangements found, and another search could give a different one", "the search could add or remove atoms at the chemical potentials given, as if from a reservoir, and the interface energy includes what that gained; had the two crystals been their only source, with pure elements left over, the same cells would give −0.37 J/m², or less if those elements reacted in turn"]}, "run_times": ["structure search with the learned potential PET-MAD, 2 runs (131 to 133 atoms): 761 to 800 s each on 16 vCPUs (AMD EPYC).", "r²SCAN relaxation in our DFT code, 2 runs (131 to 133 atoms): 87 to 284 s each on 16 vCPUs (Intel Xeon).", "r²SCAN single point in our DFT code (133 atoms): 216 s on 16 vCPUs (AMD EPYC).", "r²SCAN single point in our DFT code (131 atoms): 83 s on 16 vCPUs (AMD EPYC)."]}